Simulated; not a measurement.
{"formula": "Zr2W4Al3C3", "space_group": "C2/c", "property": "relaxed structure and formation energy", "method": {"name": "r²SCAN", "program": "our DFT code", "known_error": "On alloys and other crystals with few anions or none in our tests, it missed measured formation enthalpies by 0.05 eV per atom and volumes by 1.5% on average. Its competing phases and elements may have used any of our builds. Put on one zero, their energies agreed within 0.13 meV per atom in nine of ten, but about one magnetic run in fifty ended in another state."}, "notes": ["A learned potential took the relaxation's first steps, and DFT finished it. No distortion of lower symmetry was looked for, except any that an order of spins or orbitals brings, so the crystal may be unstable against one.", "The values with spin–orbit coupling rest on a further run, with no atom moved. All the others leave it out. In our tests on six compounds, our DFT code and VASP differed by 0.01 eV per atom on average in the coupling's effect on the formation energy.", "The hull is built from a list of measured and predicted phases of these elements, in the same method. Most of those were relaxed by a learned potential and then loosely by DFT, which in a few left the potential's cell as it was.", "In our tests the cohesive energies of 22 transition metals missed by 0.4 eV per atom on average, and a compound carries its elements' errors in proportion.", "The states at the Fermi level are averaged over about 0.1 eV.", "A label such as W1 counts that element's sites, in the structure's order.", "The formation energy is relative to ω-Zr (lower in r²SCAN than its usual form), bcc W, fcc Al and graphite.", "Our list of phases has no other structure of this formula, so none was compared."], "structure": {"cell": {"a": 9.299, "b": 5.383, "c": 13.926, "beta": 103.4}, "sites": [["Zr", "8f", 0.0426, 0.0824, 0.8848], ["W", "8f", 0.1091, 0.409, 0.0794], ["W", "8f", 0.2272, 0.4191, 0.4206], ["Al", "4e", 0, 0.4268, 0.25], ["Al", "8f", 0.2437, 0.1578, 0.2502], ["C", "4c", 0.25, 0.25, 0], ["C", "8f", 0.0823, 0.2464, 0.5]], "relaxed_in": "r²SCAN", "before_relaxation": {"source": "a calculated one from the Open Quantum Materials Database", "space_group": "C2/c", "cell": {"a": 9.356, "b": 5.411, "c": 13.979, "beta": 103.49}, "sites": [["Zr", "8f", 0.0431, 0.0827, 0.886], ["W", "8f", 0.1094, 0.4096, 0.0798], ["W", "8f", 0.2266, 0.419, 0.4203], ["Al", "4e", 0, 0.4292, 0.25], ["Al", "8f", 0.2422, 0.1558, 0.2503], ["C", "4c", 0.25, 0.25, 0], ["C", "8f", 0.0823, 0.2463, 0.5]]}}, "values": {"formation_energy_eV_per_atom": -0.411, "energy_above_hull_meV_per_atom": 29, "cohesive_energy_eV_per_atom": 6.82, "band_gap_eV": 0.0, "states_at_fermi_level_per_eV_per_atom": 0.45, "unenhanced_sommerfeld_coefficient_mJ_per_K2_per_mol_of_atoms": 1.06, "density_g_per_cm3": 10.13, "volume_Å3_per_atom": 14.13, "magnetic_order": "none", "formation_energy_with_spin_orbit_eV_per_atom": -0.397, "band_gap_with_spin_orbit_eV": 0.0, "states_at_fermi_level_with_spin_orbit_per_eV_per_atom": 0.43, "dimensions_of_bonding": 3, "is_polar": false, "nearest_neighbours_Å": {"W–C": 2.06, "Zr–C": 2.36, "Al–Al": 2.69}, "neighbours": {"Zr": "3 C (2 at 2.36 and 1 at 2.38 Å), 8 W at 3.09 to 3.18 Å, 6 Al at 3.16 to 3.34 Å and 2 Zr at 3.59 and 3.65 Å", "W1 and W2": "3 C at 2.06 to 2.14 Å, 3 Al at 2.77 to 2.79 Å, 5 W at 2.81 to 3.14 Å and 4 Zr at 3.09 to 3.18 Å", "Al1 and Al2": "4 Al at 2.69 Å, 4 W at 2.77 to 2.79 Å and 4 Zr at 3.16 to 3.34 Å", "C1 and C2": "4 W at 2.06 to 2.14 Å and 2 Zr at 2.36 to 2.38 Å [CW₄Zr₂ octahedron, angles 83 to 99°]"}, "lowest_mixture_of_other_formulas": [{"formula": "Zr4Al3C6", "space_group": "P6_3/mmc", "share_of_atoms": 0.542, "formation_energy_eV_per_atom": -0.738, "structure_is_from": "the Materials Project"}, {"formula": "W3Al", "space_group": "Pm-3n", "share_of_atoms": 0.436, "formation_energy_eV_per_atom": -0.082, "structure_is_by_analogy": true}, {"formula": "W3Al8", "space_group": "C2/m", "share_of_atoms": 0.022, "formation_energy_eV_per_atom": -0.2, "structure_is_by_analogy": true}], "energy_above_that_mixture_meV_per_atom": 29}, "notes_on_the_results": {"notes": ["Through its 3 C, Zr shares edges with 1 Zr and 2 W, and corners with 1 Zr (Zr–C–Zr 180°) and 8 W. Through its 3 C, each W shares edges with 1 Zr and 2 W, and corners with 4 Zr and 5 W (W–C–W 94 to 180°). That count leaves out Al.", "No lower state came from starting with parallel or opposed spins."]}, "run_times": {"relaxation_and_ground_state": ["The learned potential PET-MAD, first guess at the structure, which DFT may not use (24 atoms): 10 s on 4 vCPUs (Intel Xeon).", "Our DFT code, r²SCAN single point, 12 runs: from 9 s (24 atoms, 96 k-points, light settings) to 29 s (48 atoms, 48 k-points, spin-polarised, light settings) on 16 vCPUs (AMD EPYC), summing to 3.5 min.", "Our DFT code, r²SCAN relaxation (24 atoms, 120 k-points, 7 steps): 23 s on 16 vCPUs (AMD EPYC).", "Our DFT code, r²SCAN single point with band energies (24 atoms, 144 k-points, bands at 164 k-points): 47 s on 16 vCPUs (AMD EPYC).", "Our DFT code, r²SCAN single point with density of states (24 atoms, 64 k-points, 512-point k-mesh for the density of states): 24 s on 16 vCPUs (AMD EPYC).", "Our DFT code, r²SCAN+SOC single point with density of states (24 atoms, 64 k-points, 512-point k-mesh for the density of states): 75 s on 16 vCPUs (AMD EPYC).", "Together these used 1.7 vCPU-hours."]}}